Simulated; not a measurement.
{"formula": "ZnGaAlF6", "space_group": "P312", "property": "effective masses", "method": {"name": "r²SCAN without spin–orbit coupling or phonons, as the bare bands' conductivity masses, averaged over each edge's carriers at 300 K", "program": "The DFT code and BoltzTraP2 26.3.1", "known_error": "In our tests against HSE06 with spin–orbit coupling, r²SCAN's mean masses were 8% off for the electrons of 12 semiconductors and 13% off for the holes of nine, which were mostly too light."}, "notes": ["A carrier's mass is the harmonic mean over directions.", "The distance to the next band is the least at one k-point, among the states within 0.1 eV of the edge.", "Coordinates of k are in the reciprocal axes of the conventional cell.", "The remaining notes are on the crystal's structure and ground state.", "The gap of a halide in r²SCAN is typically 25 to 35% too narrow, by our tests."], "values": {"electron_mass_mₑ": 0.62, "electron_masses_by_direction_mₑ": {"in the ab plane": 0.64, "along c": 0.6}, "electron_density_of_states_mass_mₑ": 0.62, "effective_density_of_conduction_states_at_300_K_per_cm3": 1.2e+19, "conduction_bottom_at": "A", "distance_to_the_next_conduction_band_eV": 1.58, "hole_mass_mₑ": 1.7, "hole_masses_by_direction_mₑ": {"in the ab plane": 2.0, "along c": 1.2}, "hole_density_of_states_mass_mₑ": 2.6, "effective_density_of_valence_states_at_300_K_per_cm3": 1e+20, "valence_top_at": "near k = (0.33, 0.33, 0.19)", "distance_to_the_next_valence_band_eV": 1.85}, "structure": {"cell": {"a": 5.162, "c": 5.583}, "sites": [["Zn", "1a", 0, 0, 0], ["Ga", "1d", "1/3", "2/3", 0.5], ["Al", "1e", "2/3", "1/3", 0], ["F", "6l", 0.3644, 0.0572, 0.8156]], "relaxed_in": "r²SCAN", "starting_structure": "a calculated one from the Alexandria database"}, "ground_state": {"method": "r²SCAN", "program": "dft", "energy_above_hull_meV_per_atom": 118, "magnetic_order": "none"}, "run_times": {"this_property": ["r²SCAN single point with band energies, 3 runs (9 atoms, 81 k-points): from 5 s (bands at 1 k-point) to 10 s (bands at 65 k-points) on 4 vCPUs (AMD EPYC), summing to 24 s.", "r²SCAN single point with band energies, 3 runs (9 atoms, 81 k-points): from 7 s to 8 s (both of those: bands at 320 k-points) on 16 vCPUs (AMD EPYC), summing to 23 s.", "BoltzTraP2, band interpolation and Boltzmann transport (9 atoms, 2 bands, 291 irreducible k-points): 8 s on 4 vCPUs (AMD EPYC).", "Together these used 8.3 vCPU-minutes."]}}